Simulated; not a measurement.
{"formula": "HfTi2Bi", "space_group": "P4/mmm", "property": "relaxed structure and formation energy", "method": {"name": "r²SCAN", "program": "dft", "known_error": "On compounds other than oxides and halides in our tests, it missed measured formation enthalpies by 0.06 eV per atom and volumes by 1.6% on average. Its competing phases and elements may have used any of our builds. Put on one zero, their energies agreed within 0.13 meV per atom in nine of ten, but about one magnetic run in fifty ended in another state."}, "notes": ["A learned potential took the relaxation's first steps, and DFT finished it. No distortion of lower symmetry was looked for, except any that an order of spins or orbitals brings, so the crystal may be unstable against one.", "The values with spin–orbit coupling rest on a further run, with no atom moved and the spins started along c. All the others leave it out. In our tests on four compounds of Pb, formation energies lay 0.12 eV per atom below measured enthalpies on average without the coupling, and 0.03 below with it.", "The hull is built from a list of measured and predicted phases of these elements, in the same method. Most of those were relaxed by a learned potential and then loosely by DFT, which in a few left the potential's cell as it was.", "In our tests the cohesive energies of 22 transition metals missed by 0.4 eV per atom on average, and a compound carries its elements' errors in proportion.", "Without spin–orbit coupling, which lowers free atoms of Tl, Pb, Bi and Po, the cohesive energy is too high.", "The states at the Fermi level are averaged over about 0.1 eV.", "The formation energy is relative to hcp Hf, ω-Ti (lower in r²SCAN than its usual form) and rhombohedral Bi.", "Our list of phases has no other structure of this formula, so none was compared.", "r²SCAN can give a metal moments that are too large, or that the real one lacks, and can choose the wrong order."], "values": {"formation_energy_eV_per_atom": -0.137, "energy_above_hull_meV_per_atom": 49, "cohesive_energy_eV_per_atom": 4.64, "band_gap_eV": 0.0, "states_at_fermi_level_per_eV_per_atom": 0.82, "unenhanced_sommerfeld_coefficient_mJ_per_K2_per_mol_of_atoms": 1.93, "density_g_per_cm3": 9.91, "volume_Å3_per_atom": 20.24, "magnetic_order": "antiferromagnetic", "kind_of_order_is_decided_in_this_method": true, "net_moment_μB_per_formula_unit": 0.0, "formation_energy_with_spin_orbit_eV_per_atom": -0.112, "band_gap_with_spin_orbit_eV": 0.0, "states_at_fermi_level_with_spin_orbit_per_eV_per_atom": 0.83, "dimensions_of_bonding": 3, "is_polar": false, "nearest_neighbours_Å": {"Ti–Bi": 2.97, "Hf–Ti": 3.0}, "neighbours": {"Hf": "8 Ti at 3.00 Å, 2 Bi at 3.17 Å and 4 Hf at 3.57 Å", "Ti": "4 Bi at 2.97 Å, 4 Hf at 3.00 Å and 2 Ti at 3.11 and 3.23 Å", "Bi": "8 Ti at 2.97 Å and 2 Hf at 3.17 Å"}, "shortest_distances_of_other_pairs_Å": {"Bi–Bi": 3.57}, "lowest_mixture_of_other_formulas": [{"formula": "Ti2Bi", "space_group": "I4/mmm", "share_of_atoms": 0.75, "formation_energy_eV_per_atom": -0.248, "structure_is_from": "the Materials Project"}, {"formula": "Hf", "share_of_atoms": 0.25}], "energy_above_that_mixture_meV_per_atom": 49}, "structure": {"cell": {"a": 3.573, "c": 6.342}, "sites": [["Hf", "1a", 0, 0, 0], ["Ti", "2h", 0.5, 0.5, 0.2549], ["Bi", "1b", 0, 0, 0.5]], "relaxed_in": "r²SCAN", "before_relaxation": {"source": "a calculated one from the Alexandria database", "space_group": "P4/mmm", "cell": {"a": 3.58, "c": 6.317}, "sites": [["Hf", "1a", 0, 0, 0], ["Ti", "2h", 0.5, 0.5, 0.2504], ["Bi", "1b", 0, 0, 0.5]]}}, "run_times": {"relaxation_and_ground_state": ["The learned potential PET-MAD, first guess at the structure, which DFT may not use (4 atoms): 13 s on 4 vCPUs (AMD EPYC).", "r²SCAN single point, 11 runs: from 6 s (4 atoms, 384 k-points, light settings) to 17 s (8 atoms, 192 k-points, spin-polarised, light settings) on 4 vCPUs (AMD EPYC), summing to 1.9 min.", "r²SCAN single point (8 atoms, 1,372 k-points, spin-polarised): 25 s on 16 vCPUs (AMD EPYC).", "r²SCAN relaxation, 2 runs (4 atoms, 486 k-points): 11 s (5 steps) and 14 s (6 steps) on 4 vCPUs (AMD EPYC).", "r²SCAN relaxation, 3 runs (5 steps): from 13 s (4 atoms, 2,700 k-points) to 16 s (8 atoms, 256 k-points, spin-polarised) on 16 vCPUs (AMD EPYC), summing to 42 s.", "r²SCAN single point with band energies (8 atoms, 1,372 k-points, bands at 153 k-points, spin-polarised): 33 s on 16 vCPUs (AMD EPYC).", "r²SCAN single point with density of states (8 atoms, 108 k-points, 864-point k-mesh for the density of states, spin-polarised): 13 s on 16 vCPUs (AMD EPYC).", "r²SCAN+SOC single point with density of states (8 atoms, 108 k-points, 864-point k-mesh for the density of states): 28 s on 16 vCPUs (AMD EPYC).", "Together these used 48 vCPU-minutes."]}}